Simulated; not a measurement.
{"film": "amorphous In–Ga–Zn oxide (In:Ga:Zn = 2:1:2)", "defect": "one H in an oxygen vacancy", "method": "Plane-wave PAW DFT in VASP 6.6.1, with the potentials In_d, Ga_d_GW, Zn, O and H, at 450 eV, in a periodic amorphous cell of about 72 metal atoms, made self-consistent at the one k-point (¼, ¼, ¼). Each run begins with a rough one in PBEsol, which in a charged cell gives a BRMIX warning, as it starts from neutral atoms. Every run is a single point at a structure that r²SCAN relaxed in our DFT code, in a cell that a learned potential had quenched. A defect's structure is a minimum from a search about one site. It needn't be the lowest there, nor its charge the stable one. The cell has one defect for about 100 O, and a uniform background cancels any charge. Its O are matched to the perfect film's by the least movement, which also names any vacant site, and a distance from the defect is from the nearest of that site and its H. r²SCAN and LAK are meta-GGAs, and HSE06 is a screened hybrid. A quadrupole coupling, as NMR sees it, is C_Q = eQV_zz/h, where V_zz is the largest principal value in size of the electric field gradient at the nucleus, with the atoms at rest and no spin. η is that tensor's asymmetry, from 0 to 1, and near 1 the sign of C_Q means little. Q is 2.85783 for ²H, −25.58 for ¹⁷O, 772 for ¹¹⁵In, 107 for ⁷¹Ga and 122 for ⁶⁷Zn, in mb (Pyykkö, Mol. Phys. 116, 1328, 2018), the last good to 8%. The cores are frozen, so their polarisation is left out. The atoms described are any H, any hydroxyl's O, the nearest metal to any H on metal and, where electrons are trapped, the nearby metal or pair of metals whose spheres gain most s electrons in r²SCAN. Beside an H, those must also match the metals that hold the electrons in our DFT code. If that leaves no O or no metal, the most changed one is added, which is that within 4 Å whose 1s level the defect moves most, up or down. In, Ga and Zn count as bonded to O within 2.65, 2.35 and 2.5 Å, and to H within 2.45, 2.2 and 2.25, and H to O within 1.3.", "film's_making": "The film is modelled by 7 cubic, periodic and stoichiometric cells of 161 atoms, with no surface and no hydrogen of their own. A learned potential cooled each from a melt, at 10 K/ps from 1,900 to 700 K, at no pressure. 1 more of this film's cells was dropped for beginning to crystallise. r²SCAN relaxed the cells to zero pressure, though a cube keeps a shear stress of about 1 GPa, and aged them: it put a vacancy (neutral, and +2) or a proton at each O, or a hydride beside each metal atom, relaxed, undid that and relaxed again, and kept any form that was over 0.04 eV lower with no O–O or metal–metal bond. A wider search can still find lower ones. A sputtered or ALD film isn't made so, and its structure may differ.", "known_errors": "Against PySCF's r²SCAN with all electrons in 11 small molecules, the gradients at In, Ga and Zn were on average 10 to 12% too small with the usual potentials, and 2 to 4% with semicore ones, which free the next s and p shells. With either they were about 4% too small at O, and 3% too large at H. In four cells of amorphous InGaZnO₄, semicore potentials raised In's by 10%, Ga's by 9% and Zn's by 4%. No value here is corrected for that. In five defects' cells with the usual potentials, a cutoff of 600 eV or four k-points moved an element's in r²SCAN by under 1% on average. No larger cell was tried, and no second code has repeated a film.", "lab_check": "Against seven measured couplings of Zn, Ga and O in crystalline oxides and hydroxides, r²SCAN's median miss was 20%, which misses our bar of 15%, LAK's 20% and HSE06's 18%. r²SCAN's were 20 to 26% too small at three Ga, 43% at the one Zn, and up to 17% too large at three O. With semicore potentials, which we tried afterwards, its median miss was 18%. We found none at In or H, or in a film.", "series": "Quadrupole couplings: single H atoms in oxygen vacancies in amorphous In–Ga–Zn oxide (In:Ga:Zn = 2:1:2)", "cell": {"name": "cell 6, site 78", "atoms_with_no_defect": "In28 Ga14 Zn28 O91", "side_Å": 12.82, "film's_density_g/cm³": 6.03}, "charge": "+1", "hydrogen_is": "H on metal", "metals_about_the_vacant_site_in_the_perfect_film": "InZn3", "atoms_within_4_Å_of_the_defect_or_described_below,_by_their_numbers_in_this_cell,_xyz_in_Å": "the vacant site: -0.15 0.08 0.67; H 160: 0.00 0.00 0.00; Zn 47: 0.59 1.59 -0.14; Zn 49: 1.33 -0.70 -0.89; Zn 68: -2.07 1.44 1.44; O 151: -0.89 1.13 2.85; O 99: 2.47 0.89 -0.53; In 5: -0.17 -0.74 3.33; O 138: 0.04 2.52 -1.74; O 142: 1.54 -0.10 -2.78; O 157: 2.21 -2.31 -0.34; O 121: -0.54 -2.61 2.58; O 82: 0.95 3.30 0.62; O 84: -1.97 2.93 0.22; O 115: 2.33 1.99 2.63; Zn 63: 3.25 1.63 1.04; O 72: 2.08 -2.03 2.89; O 74: -3.38 1.07 -1.43; Zn 54: 3.21 -1.77 1.36; In 9: -2.14 2.70 -1.93; O 140: -3.90 0.97 1.62; Ga 40: 1.06 3.37 2.57", "about_this_form": ["A wider search in r²SCAN has since found a lower form at this site and charge."], "nuclei": [{"nucleus": "²H of atom 160", "is": "an H on metal", "neighbours_(and_how_many_O_each_metal_has)": "Zn at 1.70 Å (3 O), Zn at 1.75 Å (3 O); nearest O at 2.68 and 3.06 Å", "C_Q_MHz": {"r²SCAN": -0.037, "LAK": -0.038, "HSE06": -0.038}, "η": {"r²SCAN": 0.47, "LAK": 0.47, "HSE06": 0.48}}, {"nucleus": "¹⁷O of atom 115", "is": "the most changed O within 4 Å", "neighbours_(and_how_many_O_each_metal_has)": "Ga at 1.87 Å (5 O), Zn at 1.88 Å (4 O), Zn at 1.90 Å (5 O)", "from_the_defect_Å": 3.7, "in_the_perfect_film": "Ga at 1.91 Å (5 O), Zn at 1.93 Å (4 O), Zn at 1.97 Å (5 O)", "moved_from_there_Å": 0.49, "in_the_perfect_film_in_r²SCAN": {"C_Q_MHz": -1.88, "η": 0.41}, "C_Q_MHz": {"r²SCAN": 4.35, "LAK": 4.01, "HSE06": 4.55}, "η": {"r²SCAN": 0.35, "LAK": 0.4, "HSE06": 0.34}}, {"nucleus": "⁶⁷Zn of atom 47", "is": "the nearest metal to an H on metal", "neighbours": "O at 1.91, 1.93 and 2.05 Å; H at 1.70 Å; nearest metal Zn at 2.52 Å", "from_the_defect_Å": 1.7, "in_the_perfect_film": "O at 1.91, 1.94, 1.96 and 2.02 Å; nearest metal Zn at 2.60 Å", "moved_from_there_Å": 0.19, "in_the_perfect_film_in_r²SCAN": {"C_Q_MHz": -18.7, "η": 0.62}, "C_Q_MHz": {"r²SCAN": 19.9, "LAK": 20.2, "HSE06": -21.1}, "η": {"r²SCAN": 0.98, "LAK": 0.98, "HSE06": 0.95}}], "other_atoms_within_4_Å": {"columns": "the atom (and its neighbours), its distance from the defect in Å, C_Q in MHz in the perfect film in r²SCAN, the same here in r²SCAN, LAK and HSE06, and η here in r²SCAN", "rows": ["Zn 49 (3 O and 1 H, was 4 O) 1.75 18.4 16.2 16.7 16.7 0.99", "Zn 68 (3 O, was 4 O) 2.48 26.1 54.9 55.8 55.3 0.20", "O 151 (In2Zn, was In3Zn) 2.54 1.76 5.01 4.67 5.29 0.72", "O 99 (InZn3) 2.68 2.87 2.88 2.70 3.03 0.82", "In 5 (5 O) 2.78 196 328 324 349 0.94", "O 138 (In2GaZn) 3.06 -1.97 -2.03 -1.92 -2.15 0.30", "O 142 (In3Zn) 3.18 2.18 2.14 1.96 2.25 0.57", "O 157 (InGaZn2, was GaZn2) 3.21 3.74 2.66 2.44 2.78 0.50", "O 121 (In2Ga) 3.32 4.56 4.47 4.12 4.68 0.80", "O 82 (Ga2Zn2) 3.41 3.15 3.76 3.57 3.86 0.74", "O 84 (InGaZn) 3.42 4.74 5.16 4.92 5.32 0.06", "Zn 63 (4 O) 3.76 15.6 21.5 21.8 21.8 0.91", "O 72 (In3Zn) 3.79 -2.26 -2.41 -2.26 -2.52 0.40", "O 74 (InGaZn) 3.83 4.52 4.39 3.99 4.59 0.44", "Zn 54 (4 O) 3.90 11.2 15.3 15.7 15.6 0.60", "In 9 (6 O) 3.95 159 128 127 133 0.78", "O 140 (GaZn3) 3.97 -2.02 1.66 1.52 1.74 0.64", "Ga 40 (5 O) 3.99 12.0 16.0 16.1 16.6 0.91"]}, "run_times": ["r²SCAN ground state, with core levels and field gradients, in VASP, 2 runs (161 atoms): 481 to 520 s each on 16 vCPUs (Intel Xeon).", "LAK ground state, with core levels and field gradients, in VASP (161 atoms): 611 s on 16 vCPUs (Intel Xeon).", "HSE06 ground state, with core levels and field gradients, in VASP (161 atoms): 2,842 s on 16 vCPUs (Intel Xeon)."]}